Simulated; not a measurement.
{"material": "amorphous As₂₉Sb₂₀Te₅₁", "nominal_atomic_percent": {"As": 29.0, "Sb": 20.0, "Te": 51.0}, "how_its_cells_were_made": "A learned potential (a NEP) cooled 6 melts of about 100 atoms (starting temperature 1200 K) at 0.7 K/ps, under 0.3 GPa, and another, PET-MAD, annealed them. VASP, in r²SCAN+rVV10 without spin, then relaxed each glass's atoms and volume at 0 K. The melts were cooled under a load, which was chosen to bring six trial glasses near their measured densities. So fast a quench leaves more disorder than a real glass has, and the composition may really crystallise or unmix.", "cell": "Number 3 of 6. One cell's values scatter about the glass's.", "atoms_in_the_cell": {"As": 28, "Sb": 20, "Te": 50}, "structure": {"method": "A learned potential's quench, last relaxed in r²SCAN+rVV10 by our DFT code.", "cubic_cell_side_angstrom": 14.806, "positions_angstrom": {"As": [[10.7, 8.53, 0.79], [12.54, 7.25, 3.49], [11.32, 10.47, 2.26], [8.97, 11.25, 2.33], [14.73, 12.19, 6.27], [2.11, 1.51, 4.7], [0.77, 1.15, 11.84], [10.32, 6.77, 2.51], [10.99, 5.09, 0.79], [3.24, 3.02, 7.96], [2.28, 9.95, 7.63], [3.46, 11.83, 0.08], [1.09, 2.73, 6.68], [0.12, 2.52, 13.8], [12.53, 11.57, 9.31], [3.38, 7.15, 2.2], [3.46, 7.86, 7.2], [1.17, 8.08, 2.89], [12.31, 12.13, 6.85], [2.03, 10.08, 4.05], [3.67, 13.62, 1.77], [8.85, 8.89, 9.62], [0.45, 9.73, 6.0], [8.37, 9.45, 0.63], [12.05, 14.45, 7.77], [1.15, 11.82, 0.95], [11.9, 12.03, 0.32], [7.05, 7.83, 1.94]], "Sb": [[9.37, 3.23, 5.2], [13.6, 3.33, 2.99], [3.9, 5.07, 4.53], [9.09, 1.82, 9.85], [13.65, 2.26, 10.18], [7.4, 5.98, 14.79], [11.16, 1.41, 13.95], [6.47, 1.66, 2.84], [9.19, 13.06, 12.36], [2.77, 13.42, 12.82], [3.51, 8.27, 12.94], [8.93, 5.69, 10.25], [3.2, 0.53, 9.13], [7.19, 6.96, 6.1], [5.66, 11.8, 4.15], [12.67, 6.88, 10.65], [1.05, 9.48, 9.97], [6.32, 11.9, 9.75], [1.2, 5.15, 11.83], [8.38, 9.08, 12.32]], "Te": [[2.15, 3.5, 2.9], [0.31, 9.34, 0.75], [3.12, 6.76, 10.55], [6.49, 8.66, 8.52], [0.22, 12.31, 13.3], [3.3, 13.74, 6.67], [0.21, 4.6, 9.25], [6.23, 7.06, 12.43], [12.71, 9.02, 8.7], [2.77, 5.8, 0.05], [10.48, 6.74, 12.47], [11.12, 10.87, 12.89], [12.86, 3.7, 12.59], [13.04, 5.23, 5.08], [6.03, 13.18, 6.55], [6.32, 14.73, 10.14], [8.11, 10.46, 4.65], [7.72, 3.61, 11.7], [4.27, 8.95, 4.95], [12.48, 1.21, 5.62], [10.78, 2.96, 2.36], [9.87, 13.8, 0.38], [14.33, 12.81, 3.72], [9.93, 6.67, 6.64], [6.58, 11.43, 12.6], [0.5, 0.53, 8.01], [13.65, 5.33, 0.97], [11.85, 14.05, 3.81], [1.76, 6.16, 6.08], [9.18, 11.6, 9.42], [11.16, 8.74, 5.22], [4.44, 2.32, 5.66], [8.6, 0.61, 4.34], [5.34, 4.08, 0.21], [7.73, 2.29, 0.42], [3.41, 10.6, 11.2], [6.47, 5.14, 8.15], [7.4, 2.57, 7.43], [14.44, 7.67, 12.63], [6.35, 13.55, 1.85], [9.49, 14.38, 7.61], [0.23, 12.25, 9.84], [3.06, 0.72, 0.08], [2.94, 2.56, 11.54], [13.6, 0.79, 0.48], [7.32, 4.5, 3.73], [6.94, 0.51, 12.96], [4.88, 9.17, 1.24], [10.88, 3.94, 9.04], [11.45, 0.09, 11.46]]}}, "density": {"method": "The volume that VASP's r²SCAN+rVV10 gave after the learned potential's quench.", "known_error": "It was about 4% under the measured density in 32 chalcogenide glasses and films.", "g_per_cm3": 5.58}, "thermal_conductivity": {"method": "Calculated by the harmonic theory of Allen and Feldman, in r²SCAN+rVV10 without spin, by our plane-wave PAW DFT code. That relaxed the cell's atoms again at its volume, to 0.003 eV/Å, and found its force constants by perturbation theory, at 300 eV and Γ. They were interpolated to 4×4×4 wavevectors, with the long-ranged forces of the Born charges. A mode's diffusivity sums its couplings to the others by the heat flux, and we gave that sum's delta function a Gaussian's standard deviation of 0.3 meV, which is four spacings of the lower half of the modes. The modes have Bose–Einstein statistics, and the structure is frozen at every temperature. Anharmonicity, the long free paths of sound waves, any electrons' heat and a film's interfaces are left out.", "known_error": "It usually reads low, and it failed its check on changes. For about 35 chalcogenide glasses and films at room temperature, it gave a median of about 0.75 of the measured value, and 0.6 to 1.15 for eight in ten. Most bulk selenides read about 0.7, as did Ge₂Sb₂Te₅, the best-measured film, while one laboratory's films and two Te-rich glasses mostly read high. It followed the changes among bulk Ge–Ga–Se glasses, but among like tellurides it did worse than assuming none. Other temperatures are unchecked, and many such glasses soften or crystallise below 600 K.", "at_300_k_w_per_m_k": 0.147, "along_x_y_and_z_at_300_k_w_per_m_k": [0.13, 0.159, 0.151], "by_temperature_w_per_m_k": {"100 K": 0.138, "150 K": 0.143, "200 K": 0.145, "250 K": 0.146, "300 K": 0.147, "400 K": 0.147, "500 K": 0.148, "600 K": 0.148}}, "dielectric_response": {"method": "Perturbation theory in r²SCAN+rVV10 by our DFT code, on one shifted k-point, with the ions' part from the harmonic modes at Γ. One soft mode can dominate that part in a cell.", "known_error": "These weren't checked against measurements, and defect levels in a quenched cell's gap can inflate them. In 99 chalcogenide cells the electronic constant was a median 6% above that of a method in VASP, and the static one 9%. In this cell, the program warned that the k-points may be too few for this response.", "electronic_dielectric_constant": 19.2, "static_dielectric_constant": 41.1, "mean_born_charges_e": {"As": 0.41, "Sb": 3.38, "Te": -1.58}}, "run_times": ["r²SCAN+rVV10 relaxation, perturbation theory with a field and Allen–Feldman sums in our DFT code (98 atoms): 1,019 s on 16 vCPUs (AMD EPYC)."]}